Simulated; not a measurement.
{"formula": "Pd2CuAu", "space_group": "R-3m", "property": "optical response and colour of a metal", "method": {"name": "r²SCAN", "program": "dft", "known_error": "In our tests on 21 metals, its reflectance near 633 nm missed the measured one by 4 percentage points in the median, but by 19 to 28 in copper, TiN and AuAl₂, and in an earlier test by 38 in VN."}, "notes": ["The spectrum is that of independent particles, without local fields or spin–orbit coupling. The free electrons' damping isn't calculated, but taken as 0.1 eV. The transitions between bands are smeared by 0.1 eV, and their lifetimes, which would smooth peaks and dips, are left out.", "A reflectance is a flat surface's at normal incidence, and the colour is that of its mirror reflection in daylight. They and ε are means over polarisations. The film is free-standing and has that mean ε, and the sunlight is AM1.5G. The sphere is far smaller than the wavelength, and a value for a range is a mean over photon energy.", "r²SCAN puts the filled d bands of Cu and Au too high, so any transitions from them begin too low, in a true metal by some tenths of an eV.", "The lowest plasmon is taken as the first energy at which ε₁ rises through zero with an ε₂ under 2, or under 5 if that zero is sharp."], "caution": "The crystal's structure or ground state is in some doubt; see the notes after the results.", "values": {"unscreened_plasma_energy_of_free_electrons_eV": 6.2, "least_unscreened_plasma_energy_over_polarisations_eV": 5.89, "polarisation_of_plasmon_and_onset": "none, as they are those of the mean ε", "lowest_plasmon_eV": null, "interband_onset_eV": null, "reflectance_percent": {"450 nm": 58, "550 nm": 64, "633 nm": 66, "650 nm": 67}, "permittivity_at_633_nm": {"ε1": -11, "ε2": 19}, "interband_ε2": {"0.5 eV": 42, "0.75 eV": 38, "1 eV": 31, "1.25 eV": 29, "1.5 eV": 26, "2 eV": 18, "3 eV": 9.5, "5 eV": 5.4}, "plasmonic_quality_−ε1/ε2_at_633_nm": 0.59, "colour_CIELAB": {"L*": 84, "a*": 0, "b*": 5, "C*": 5}, "sunlight_absorbed_by_an_opaque_piece_percent": 32, "daylight_through_a_10_nm_film_percent": 26, "width_of_hyperbolic_range_eV": 0.0, "absorption_of_a_small_sphere_in_water_um2_per_um3": {"400 to 700 nm": 19, "700 to 1350 nm": 4.3}, "mean_interband_ε2_from_800_to_2500_nm": 33}, "structure": {"cell": {"a": 2.789, "c": 26.429}, "sites": [["Pd", "6c", 0, 0, 0.2563], ["Cu", "3a", 0, 0, 0], ["Au", "3b", 0, 0, 0.5]], "relaxed_in": "r²SCAN", "starting_structure": "a calculated one from the Alexandria database"}, "ground_state": {"method": "r²SCAN", "program": "dft", "energy_above_hull_meV_per_atom": 45, "magnetic_order": "none"}, "notes_on_the_results": {"notes": ["The free electrons' plasma energy is 6.20 eV (6.4 across c and 5.9 along c). The mean ε₁ first rises through zero at 7.12 eV, but with an ε₂ of 3.0 that is too damped to count as a plasmon. With such a loss a zero counts only if its width is under a fifth of its energy, and this one's width is 4.82 eV. The mean ε has no plasmon up to 24 eV.", "The mean ε₂ of the transitions between bands is already over 1 at 0.3 eV, the lowest energy that is looked at, so no onset is given.", "The absorption of a small sphere of it in water has no strong, clear peak between 0.5 and 5 eV, but rises to 84 μm² per μm³ by 5 eV. The sphere's plasmon needs ε₁ near −3.5 and a small ε₂.", "From 7.01 eV to 7.16 eV, ε₁ is negative for one polarisation and positive for another. But to count as hyperbolic it has to be larger in size than ε₂ in both, and no such range is 0.05 eV wide. Within that stretch it comes nearest at 7.09 eV, where ε is −0.11 + 3.1i across c and 0.10 + 3.0i along c.", "The remaining notes are on the crystal's structure and ground state.", "Another structure of this formula, one from Alexandria in space group P4/mmm, lies 33 meV per atom below the crystal."]}, "run_times": {"this_property": ["r²SCAN single point with independent-particle optics (4 atoms, 1,024 k-points, 69 bands, k·p interpolation between the k-points): 75 s on 4 vCPUs (AMD EPYC)."]}}